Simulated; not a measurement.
{"molecule": "NiCl2(py)", "what": "The cross section and rate for the ionisation of dichloro(pyridine)nickel by electrons, with its polarisability, in the gas", "formula": "C5H5Cl2NNi", "ligands": {"py": "pyridine"}, "about": "Each species is calculated as one molecule in vacuum, in its lowest form found. Molecules are chosen to fill series, and some have never been made.", "series": ["The ions of MCl2(py), in the gas", "The ions of NiCl2L (L neutral), in the gas"], "method": {"structure": "The lowest form found of the neutral, a triplet, from starts that the learned potential OrbMol-v2 proposed. It was relaxed in ωB97X-D3(BJ), in PySCF.", "cross_section": "The binary-encounter-Bethe (BEB) model of Kim and Rudd (Phys. Rev. A 50, 3954), a formula with no fitted constant, on the binding and kinetic energies of Hartree–Fock orbitals from PySCF 2.15.1. Those are in def2-TZVP. The level with the largest share (80%) of the orbital that ωB97X-D3(BJ)'s ion lacks is moved to ωB97M-V's vertical ionisation energy, as is any that lies above that, and the others keep Hartree–Fock's energies, which are often too deep. The rates depend strongly on those levels, so they're rougher than the peak. It's the total over all the ions that a collision gives, but leaves out excitation followed by autoionisation. Orbitals of like energies are listed together. Atoms beyond Ne have that basis uncontracted, and SBKJC core potentials, after Huo and Kim (Chem. Phys. Lett. 319, 576). Ionisation from those cores is left out.", "on_G₀W₀'s_levels": "The same sum, on ωB97X-D3(BJ)'s orbitals in that basis, with their binding energies from PySCF's G₀W₀ (density-fitted, by analytic continuation), and with no level moved. Each estimates a band of the photoelectron spectrum, without spin–orbit coupling, though beyond about 20 eV a real band often breaks up into satellites. Levels that DFT puts deeper than 40 eV only keep DFT's energies, and are marked so. A level's make-up is Löwdin's, in the free atoms' orbitals. Each spin has levels of its own, which only roughly stand for the ion's multiplets.", "dipole_and_polarisability": "ωB97M-V without its VV10 term, in PySCF, with all electrons in x2c-TZVPPall and diffuse functions. The polarisability is the electronic part alone, from the dipole in small static fields."}, "checks_against_measurements": ["On 1 measured peak cross section of a transition metal's compound, BEB on Hartree–Fock's levels is off by 0.30 Å² (2.0%), but that is too few to judge. BEB on G₀W₀'s levels is off by 9.7%.", "The rates, and the cross sections away from the peak, aren't checked.", "On 23 measured first photoelectron bands of transition metals' compounds (mostly closed shells), G₀W₀ is off by a mean of 0.25 eV (2.6%) and at most 0.7 eV, which passes the limit of 5% that was set beforehand. Their deeper levels aren't checked.", "On 16 measured polarisabilities (of hydrides, halides, three metallocenes and OsO4), ωB97M-V is off by a mean of 0.31 Å³ (3.6%), which passes the limit of 6% that was set beforehand, as do its trends. It had no case like this one, so this counts as unchecked."], "doubts": ["Some of these results are doubtful; see the notes after them."], "vertical_ionisation_energy_eV": {"ωB97M-V": 9.9, "PBE0-D3(BJ)": 9.5, "r²SCAN-D4": 9.0, "B2GP-PLYP-D3(BJ)": 10.1}, "Hartree–Fock_orbitals_[binding_eV,kinetic_eV,electrons]": [[10.5, 28.7, 2], [11.2, 35.9, 1, "moved to the ionisation energy"], [11.3, 31.8, 1], [11.4, 35.7, 1], [11.5, 27.9, 3], [11.6, 24.0, 2], [12.0, 28.5, 2], [12.3, 27.3, 2], [12.4, 39.5, 1], [12.7, 44.2, 1], [14.1, 43.9, 2], [15.3, 38.2, 2], [16.1, 55.6, 1], [16.2, 33.5, 1], [17.2, 59.4, 1], [17.3, 45.3, 2], [17.4, 33.7, 1], [17.7, 201.1, 2], [18.0, 206.6, 1], [18.7, 36.7, 2], [19.2, 65.2, 1], [19.3, 51.5, 1], [19.7, 234.4, 2], [20.0, 214.2, 1], [20.6, 75.4, 1], [20.9, 27.8, 1], [21.4, 247.9, 1], [21.8, 180.4, 1], [24.6, 43.5, 4], [28.0, 16.2, 3], [28.3, 20.1, 1], [29.3, 43.8, 2], [30.8, 44.3, 2], [35.8, 49.5, 2], [86.8, 125.7, 3], [93.9, 127.6, 3], [133.4, 66.2, 1], [139.4, 66.9, 1], [307.5, 435.9, 10], [425.4, 601.9, 2]], "BEB_cross_section_Å²": {"10 eV": 0.0062, "12 eV": 0.5, "15 eV": 2.85, "20 eV": 6.88, "30 eV": 13.0, "50 eV": 18.5, "70 eV": 19.8, "100 eV": 19.5, "200 eV": 15.9, "500 eV": 9.67, "1000 eV": 5.97}, "its_peak": {"eV": 78, "Å²": 19.9}, "BEB_rate_coefficient_for_Maxwellian_electrons_m³_per_s": {"kT = 2 eV": {"value": 4e-16, "with_the_methods'_highest_and_lowest_ionisation_energies": [3.9e-16, 4.5e-16]}, "kT = 3 eV": {"value": 3.6e-15, "with_the_methods'_highest_and_lowest_ionisation_energies": [3.6e-15, 3.8e-15]}, "kT = 5 eV": {"value": 2.5e-14, "with_the_methods'_highest_and_lowest_ionisation_energies": [2.4e-14, 2.5e-14]}, "kT = 10 eV": {"value": 1.3e-13, "with_the_methods'_highest_and_lowest_ionisation_energies": [1.3e-13, 1.3e-13]}}, "on_G₀W₀'s_levels": {"G₀W₀_levels_[binding_eV,kinetic_eV,electrons,make-up]": [[10.0, 65.8, 1, "84% Cl 3p"], [10.3, 69.7, 1, "70% Cl 3p"], [10.4, 51.5, 1, "90% Cl 3p"], [10.6, 39.6, 1, "92% Cl 3p"], [10.7, 31.7, 2, "86% C 2p"], [10.7, 33.0, 1, "91% Cl 3p"], [11.0, 30.5, 3, "85% Cl 3p"], [11.2, 121.6, 1, "44% Ni 3d, 42% Cl 3p"], [11.3, 34.7, 1, "93% Cl 3p"], [11.3, 43.1, 1, "69% Cl 3p"], [11.4, 67.6, 1, "54% C 2p, 22% N 2p"], [11.6, 31.0, 1, "94% Cl 3p"], [11.7, 41.2, 1, "64% C 2p, 26% N 2p"], [11.9, 190.8, 1, "78% Ni 3d"], [12.5, 61.7, 1, "35% N 2p, 32% C 2p"], [12.5, 87.7, 1, "22% Ni 3d"], [12.8, 188.0, 1, "79% Ni 3d"], [13.2, 222.8, 1, "90% Ni 3d"], [13.3, 128.9, 1, "52% Ni 3d, 37% Cl 3p"], [13.8, 173.3, 1, "66% Ni 3d, 20% C 2p"], [13.8, 209.7, 1, "86% Ni 3d"], [14.1, 39.3, 2, "60% C 2p, 29% H 1s"], [14.6, 234.5, 1, "95% Ni 3d"], [14.8, 136.7, 1, "50% Ni 3d"], [15.0, 34.1, 1, "58% C 2p, 35% N 2p"], [15.0, 40.6, 1, "55% C 2p, 36% N 2p"], [15.6, 40.3, 1, "46% C 2p, 26% N 2p"], [15.8, 107.2, 1, "35% Ni 3d, 30% C 2p"], [15.9, 35.1, 2, "70% C 2p, 24% H 1s"], [17.1, 36.0, 1, "40% C 2p, 38% H 1s"], [17.3, 42.5, 3, "62% C 2p"], [18.9, 29.3, 2, "51% C 2p, 24% H 1s"], [21.6, 43.4, 4, "42% C 2p, 29% C 2s"], [23.6, 16.3, 4, "92% Cl 3s"], [25.3, 44.8, 2, "59% C 2s"], [26.4, 45.4, 2, "55% C 2s, 26% C 2p"], [30.4, 50.2, 2, "39% N 2s, 33% C 2s"], [75.1, 125.4, 3, "100% Ni 3p", "DFT's"], [78.0, 126.6, 3, "100% Ni 3p", "DFT's"], [116.2, 66.0, 1, "99% Ni 3s", "DFT's"], [118.9, 66.4, 1, "99% Ni 3s", "DFT's"], [281.4, 435.4, 10, "99% C 1s", "DFT's"], [394.3, 601.4, 2, "100% N 1s", "DFT's"]], "BEB_cross_section_Å²": {"12 eV": 0.793, "15 eV": 3.27, "20 eV": 7.76, "30 eV": 14.5, "50 eV": 20.6, "70 eV": 22.1, "100 eV": 21.9, "200 eV": 18.1, "500 eV": 11.1, "1000 eV": 6.86}, "its_peak": {"eV": 80, "Å²": 22.2}, "BEB_rate_coefficient_for_Maxwellian_electrons_m³_per_s": {"kT = 2 eV": 4.9e-16, "kT = 3 eV": 4.2e-15, "kT = 5 eV": 2.8e-14, "kT = 10 eV": 1.5e-13}, "agreement": "Its first level, at 10.05 eV, is 1% above ωB97M-V's vertical ionisation energy without its spin–orbit shift. Its peak is 12% above that on Hartree–Fock's levels, and its rate at kT = 3 eV is 17% above theirs."}, "in_ωB97M-V": {"dipole_moment_D": 7.64, "mean_polarisability_Å³": 17.7}, "atoms_in_ωB97X-D3(BJ)_Å": "Ni 0.000 0.000 0.000; Cl 1.732 0.945 0.845; Cl -1.611 -0.069 -1.417; C 0.653 -1.987 2.060; C 0.544 -3.146 2.820; C -0.498 -4.032 2.550; C -1.395 -3.724 1.528; C -1.218 -2.545 0.812; N -0.213 -1.697 1.077; H 1.447 -1.255 2.223; H 1.272 -3.343 3.610; H -0.610 -4.952 3.130; H -2.227 -4.386 1.279; H -1.886 -2.249 0.001", "notes_on_the_results": {"doubts": ["In B2GP-PLYP-D3(BJ), NiCl2(py)⁺ at the neutral's structure slid away from the electronic state that it started in."]}, "run_times": ["ωB97X-D3(BJ) relaxations of a neutral species, with its vibrations, and its single points in four functionals and with spin–orbit coupling, and its ions at that structure, its Hartree–Fock orbitals and its dipole in small fields, in PySCF (14 atoms): 3,821 s on 8 vCPUs (Intel Xeon).", "ωB97X-D3(BJ) single points of a neutral and its cation, with the neutral's Hartree–Fock orbitals and G0W0 levels, in PySCF (14 atoms): 677 s on 8 vCPUs (AMD EPYC)."]}